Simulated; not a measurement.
{"series": "Knocking atoms off bare Ge(100), with buckled dimers (p(2×2)), then modified (added Br: 16 in the cell, or 12.5 per nm²), along the normal", "what_changes": "the kicked atoms", "about": "These values are gathered from the members' own records, and the series may have further members that aren't given here. A pair of members is compared in the methods that have both. The methods disagree on it if two put it in opposite orders, each by more than any stated margin, and it's otherwise too close to tell if one is within that margin. Signs are counted likewise. A percentage is null where the mean size is within the margin. Agreement between methods doesn't show that they're right.", "quantities": [{"quantity": "the least kick that takes it off, in eV", "methods_and_checks": ["Molecular dynamics in r²SCAN in VASP, on few k-points, with each threshold found to within 3%. Where surfaces are compared, each has one site, chosen for its few bonds to the host, and beside a foreign atom if any is. It needn't be the easiest site. A group's atoms all get the same velocity, and the threshold for a recoil of just one of them could be quite different. A sample was searched again in other functionals. Three thresholds in r²SCAN were checked against electron-beam damage. A threshold's largest part is the energy to free an atom, which was checked by 24 elements' cohesive energies, without zero-point or spin–orbit terms. In r²SCAN those are a mean of 0.36 eV (6%) off, and the differences between elements 0.51 eV (25%), of which 94% have the right sign. The three thresholds meet the marks that were set beforehand, but those differences miss theirs, of 20%, so a comparison between elemental solids is rough."], "members": [{"member": "Br from atom 76, with 1 bond to Ge", "r²SCAN": 4.49}, {"member": "GeBr₂ from atom 49, with 2 bonds to Ge", "r²SCAN": 3.2}]}, {"quantity": "the frozen removal energy, in eV", "methods_and_checks": ["In VASP, on few k-points. The energy to take the kicked atoms far away with every atom frozen, theirs and the slab's, as single points on the r²SCAN structure. The slab and the free atoms are each neutral, and each the lowest that a few starting spins led to. The other methods start from r²SCAN's electronic states, and only rVV10 has long-range dispersion. Nothing relaxes, so it's more than a desorption energy. It can't be measured."], "members": [{"member": "Br from atom 76, with 1 bond to Ge", "r²SCAN": 3.08, "r²SCAN+rVV10": 3.23, "PBEsol": 3.24, "RPBE": 2.63, "HSE06": 2.98}, {"member": "GeBr₂ from atom 49, with 2 bonds to Ge", "r²SCAN": 2.14, "r²SCAN+rVV10": 2.56, "PBEsol": 2.05, "RPBE": 1.03, "HSE06": 2.01}], "agreement": {"margin": 0.1, "all methods": {"on_each_member's_sign": {"agree": 2, "disagree": 0}, "on_each_pair's_order": {"agree": 1, "disagree": 0}}, "r²SCAN+rVV10 against r²SCAN": {"on_each_member's_sign": {"agree": 2, "disagree": 0}, "on_each_pair's_order": {"agree": 1, "disagree": 0}, "mean_difference": 0.285, "mean_absolute_difference_as_percent_of_the_mean_size": 10.9, "mean_absolute_difference_in_changes_between_members_as_percent_of_their_mean_size": 28.7}, "PBEsol against r²SCAN": {"on_each_member's_sign": {"agree": 2, "disagree": 0}, "on_each_pair's_order": {"agree": 1, "disagree": 0}, "mean_difference": 0.035, "mean_absolute_difference_as_percent_of_the_mean_size": 4.8, "mean_absolute_difference_in_changes_between_members_as_percent_of_their_mean_size": 26.6}, "RPBE against r²SCAN": {"on_each_member's_sign": {"agree": 2, "disagree": 0}, "on_each_pair's_order": {"agree": 1, "disagree": 0}, "mean_difference": -0.78, "mean_absolute_difference_as_percent_of_the_mean_size": 29.9, "mean_absolute_difference_in_changes_between_members_as_percent_of_their_mean_size": 70.2}, "HSE06 against r²SCAN": {"on_each_member's_sign": {"agree": 2, "disagree": 0}, "on_each_pair's_order": {"agree": 1, "disagree": 0}, "mean_difference": -0.115, "mean_absolute_difference_as_percent_of_the_mean_size": 4.4, "mean_absolute_difference_in_changes_between_members_as_percent_of_their_mean_size": 3.2}}}]}